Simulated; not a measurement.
{"formula": "FeTiSbO6", "space_group": "P4_2nm", "property": "lattice thermal conductivity", "of": {"temperature_K": 600}, "method": {"name": "the phonons' Boltzmann equation with three-phonon, four-phonon and isotope scattering but none by spins, and wave-like tunnelling between branches, on forces from r²SCAN+U", "program": "The DFT code, phono3py 4.13 and FourPhonon 1.3, with our own scripts for the force constants", "known_error": "In our test of r²SCAN near 300 K on 44 crystals that are bonded in three dimensions, it lay typically 13% above single crystals' measured values and 50% above polycrystals', and one in ten was off by a factor of 2. None of those was a metal or a magnet, or held hydrogen."}, "notes": ["The crystal is taken as perfectly ordered, and any mixing of its elements on one kind of site, as in a solid solution, would usually lower the conductivity, and greatly if their masses differ widely.", "The conductivity is a mean over directions, for the perfect lattice as it is at 0 K, whether or not that survives to this temperature.", "The force constants were fitted to the forces in 40 randomly displaced supercells, with Born charges found by perturbation theory with PBEsol+U, on the crystal as relaxed in that, with a U of 3.5 eV on Fe.", "The strongest bonds set the cubic forces' share, which says little of a loosely held atom.", "The carriers' medians are weighted by the heat that each mode carries, and that of the free path needn't be the product of the other two. These medians follow whichever modes still carry the heat, so more scattering can raise them.", "Branches are counted from the lowest at each wavevector.", "The phonons' mesh has 405 wavevectors, and a listed mode's share of the heat is that of all its equivalent wavevectors together. The modes nearest Γ also stand for the longer waves that the mesh misses, so their shares, and those of the lowest frequencies, depend on the mesh.", "Tunnelling between branches is in the conductivity, and is left out of the shares of the heat and of the medians.", "The heat capacity and the diffusivity too are the vibrations' alone.", "Wavevectors q are in the reciprocal axes of the conventional cell.", "The values leave out spin–orbit coupling.", "The remaining notes are on the crystal's structure and ground state.", "In our tests on oxides, the gap in r²SCAN with a U missed measured ones by 0.5 eV on average, and was about as often too wide as too narrow.", "r²SCAN+U can choose the wrong magnetic order, or give one to a crystal that really has none."], "structure": {"cell": {"a": 4.633, "c": 9.134}, "sites": [["Fe", "2a", 0, 0, 0], ["Ti", "2a", 0, 0, 0.3304], ["Sb", "2a", 0, 0, 0.6666], ["O", "4c", 0.1919, 0.1919, 0.4989], ["O", "4c", 0.1963, 0.1963, 0.171], ["O", "4c", 0.1983, 0.1983, 0.8299]], "relaxed_in": "r²SCAN+U (U = 2.5 eV on Fe and 1.4 eV on Ti)", "starting_structure": "a calculated one from the Materials Project"}, "values": {"conductivity_W_per_m_K": 6.7, "conductivity_by_axis_W_per_m_K": {"a": 6.5, "b": 6.5, "c": 7.2}, "isotopically_pure_conductivity_W_per_m_K": 6.7, "conductivity_in_100_nm_grains_W_per_m_K": 5.1, "frequency_below_which_heat_is_carried_in_100_nm_grains_cm-1": {"50%": 108, "90%": 292}, "percent_of_heat_by_the_lowest_three_branches_in_100_nm_grains": 61, "lattice_thermal_diffusivity_mm2_per_s": 1.9, "isochoric_heat_capacity_MJ_per_m3_K": 3.49, "heat_carriers": {"median_free_path_nm": 21, "median_speed_km_per_s": 4.1, "median_lifetime_ps": 4.7, "percent_of_heat_capacity_that_carries_half_the_heat": 0.74}, "frequency_below_which_heat_is_carried_cm-1": {"50%": 87, "90%": 254}, "percent_of_heat_by_frequency_cm-1": {"0 to 50": 23, "50 to 100": 36, "100 to 150": 20, "150 to 200": 7, "200 to 250": 3, "250 to 300": 3, "300 to 350": 3, "over 350": 4}, "percent_of_heat_by_branch": {"1": 33, "2": 19, "3": 18, "4": 4, "5": 3, "6": 2, "7 to 54": 21}, "modes_that_carry_the_most_heat": [{"branch": 1, "at": "q = (1/9, 0, 0)", "equivalent_wavevectors": 4, "frequency_cm-1": 36, "speed_km_per_s": 4.3, "lifetime_ps": 38, "percent_of_heat": 4.8}, {"branch": 3, "at": "q = (1/9, 0, 1/5)", "equivalent_wavevectors": 8, "frequency_cm-1": 87, "speed_km_per_s": 8.0, "lifetime_ps": 6.6, "percent_of_heat": 4.8}, {"branch": 3, "at": "q = (0, 0, 1/5)", "equivalent_wavevectors": 2, "frequency_cm-1": 65, "speed_km_per_s": 8.8, "lifetime_ps": 18, "percent_of_heat": 4.2}, {"branch": 3, "at": "q = (1/9, 0, 0)", "equivalent_wavevectors": 4, "frequency_cm-1": 56, "speed_km_per_s": 6.9, "lifetime_ps": 11, "percent_of_heat": 3.7}, {"branch": 1, "at": "q = (1/9, 0, 1/5)", "equivalent_wavevectors": 8, "frequency_cm-1": 45, "speed_km_per_s": 4.1, "lifetime_ps": 20, "percent_of_heat": 3.6}, {"branch": 1, "at": "q = (1/9, 1/9, 1/5)", "equivalent_wavevectors": 8, "frequency_cm-1": 46, "speed_km_per_s": 3.5, "lifetime_ps": 24, "percent_of_heat": 3.1}, {"branch": 1, "at": "q = (0, 0, 1/5)", "equivalent_wavevectors": 2, "frequency_cm-1": 32, "speed_km_per_s": 4.3, "lifetime_ps": 46, "percent_of_heat": 2.6}, {"branch": 2, "at": "q = (0, 0, 1/5)", "equivalent_wavevectors": 2, "frequency_cm-1": 32, "speed_km_per_s": 4.3, "lifetime_ps": 46, "percent_of_heat": 2.6}], "heat_capacity_weighted_anharmonic_linewidth_percent_of_frequency": 3.9, "cubic_forces_at_classical_thermal_displacements_percent_of_harmonic": 20, "four_phonon_percent_of_heat_carrying_phonons_scattering": 7, "tunnelling_percent_of_conductivity": 14}, "ground_state": {"method": "r²SCAN+U", "program": "dft", "energy_above_hull_meV_per_atom": 6, "magnetic_order": "antiferromagnetic"}, "notes_on_the_results": {"notes": ["The forces are those of the antiferromagnetic state that was calculated, at 0 K. Its spins then have less symmetry than the crystal, so the fit averages the force constants over their domains, and misses the harmonic forces by 1.0%. Heat that the spins carry is left out, and so is their scattering of phonons. That scattering would lower the lattice's part, above all where the spins are disordered. In our test at 300 K, MnF₂, MnO and MnTe, and NiO and Fe₂O₃ with a U, came out at 0.7 to 1.4 times their measured conductivities, but Cr₂O₃ at 3.4 times.", "The conductivity would be 7% higher without four-phonon scattering, and 1% higher in the relaxation-time approximation.", "Our own correction for the longest sound waves, which phono3py's mesh samples poorly, gives 13% of the conductivity.", "The grains' walls are taken to scatter every phonon. The conductivity in grains includes 0.91 W/(m K) of tunnelling, which was calculated again with the walls' scattering added to the modes' widths.", "Tunnelling isn't calculated again for the mean values without four-phonon scattering and with one isotope of each element, but is held at 0.91 W/(m K).", "By the fitted force constants, the lowest optical mode at Γ is 113 cm⁻¹, moving the atoms mostly perpendicular to c, with 62% of its kinetic energy on Sb and 30% on Ti; and the lowest mode of the waves that double the cell, at Z, is 73 cm⁻¹, moving the atoms mostly perpendicular to c, with 42% of its kinetic energy on Sb, 21% on O, 20% on Ti and 17% on Fe. A mode can be low because its atoms are heavy, so these shares needn't show which atom is held most loosely.", "A separate calculation of its harmonic spectrum, by frozen waves, found no imaginary mode at its own wavevectors."]}, "run_times": {"this_property": ["Drawing of randomly displaced supercells: 3 s on 4 vCPUs (AMD EPYC).", "r²SCAN+U single point, 44 runs (spin-polarised): from 25 s (180 atoms, 1 k-point) to 88 s (180 atoms, 4 k-points) on 16 vCPUs, summing to 33 min.", "PBEsol+U single point (36 atoms, 24 k-points, spin-polarised): 29 s on 4 vCPUs (AMD EPYC).", "PBEsol+U single point (36 atoms, 96 k-points, spin-polarised): 32 s on 16 vCPUs (AMD EPYC).", "PBEsol+U relaxation (36 atoms, 24 k-points, spin-polarised, 6 steps): 17 s on 16 vCPUs (AMD EPYC).", "PBEsol+U single point with band energies, 2 runs (36 atoms, 96 k-points, spin-polarised): 17 s (bands at 5 k-points) and 63 s (bands at 68 k-points) on 16 vCPUs (AMD EPYC).", "PBEsol+U DFPT permittivity and Born charges with their ground state (36 atoms, 32 k-points, further k-points of its own for the field's response, spin-polarised): 87 s on 16 vCPUs (AMD EPYC).", "phono3py and FourPhonon, phonon Boltzmann transport with three-phonon scattering and randomly sampled four-phonon processes, after a fit of force constants to given forces (18 atoms, 405 three-phonon q-points): 2.5 min on 16 vCPUs (AMD EPYC).", "Together these used 11 vCPU-hours."]}}